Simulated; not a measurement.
{"formula": "Li2MgRuO4", "space_group": "P2/m", "property": "Mössbauer parameters", "of": {"nucleus": "99Ru"}, "method": {"name": "r²SCAN", "program": "dft", "known_error": "In our tests its isomer shifts missed 11 measured ones by 0.06 mm/s on average, of a range of 1.9."}, "notes": ["The parameters are for atoms at rest. Velocities are for the γ ray of 89.4 keV. The coupling is eQVzz, for the excited level's tabulated quadrupole moment Q of +231 mb (Stone, IAEA, INDC(NDS)-0833, 2021).", "The hyperfine field rests on the calculated magnetic order, leaves out its orbital and dipolar parts, which can be as large, and isn't given as a value. In our tests on two oxides, with parallel spins, it was 0.9 and 2.9 times the measured one.", "The isomer shift is against Ru metal, from the density at the nucleus by a straight line that is fitted to the measured shifts of 11 sites. Four of those are complex ions, which we calculated in salts of our own choice. We haven't compared this nucleus's calculated couplings with measured ones.", "The gradients are those of the magnetic state, whose order, uneven filling of the orbitals or slight distortion can give a site a gradient or an asymmetry that the structure's symmetry forbids.", "The gradient at Ru depends on how its open d shell is filled, which spin–orbit coupling, left out here, can change. In our tests on four salts of Fe with nearly degenerate d orbitals, the splittings were mostly 1.6 to 3 times too large.", "The remaining notes are on the crystal's structure and ground state.", "r²SCAN can choose the wrong magnetic order, or give one to a crystal that really has none."], "caution": "The crystal's structure or ground state is in some doubt; see the notes after the results.", "values": {"sites": {"Ru": {"isomer_shift_mm_per_s": -0.25, "quadrupole_coupling_mm_per_s": 0.78, "Vzz_1e21_V_per_m2": 10.1, "asymmetry": 0.13, "Vzz_axis": "towards a neighbouring O", "contact_hyperfine_field_T": null}}}, "structure": {"cell": {"a": 5.048, "b": 3.038, "c": 5.069, "beta": 108.38}, "sites": [["Li", "1a", 0, 0, 0], ["Li", "1f", 0, 0.5, 0.5], ["Mg", "1e", 0.5, 0.5, 0], ["Ru", "1g", 0.5, 0, 0.5], ["O", "2m", 0.2721, 0, 0.7487], ["O", "2n", 0.2679, 0.5, 0.2671]], "relaxed_in": "r²SCAN", "starting_structure": "a calculated one, made by putting other elements into a structure from the Materials Project or the Crystallography Open Database and relaxing it with the learned potential PET-OMat"}, "ground_state": {"method": "r²SCAN", "program": "dft", "energy_above_hull_meV_per_atom": 16, "magnetic_order": "antiferromagnetic"}, "notes_on_the_results": {"notes": ["At Ru the calculation gives a contact hyperfine field of size 35.1 T.", "By Löwdin's projections, Ru's d orbitals hold 6.28 electrons, and dxy + dx²−y² − (dxz + dyz)/2 − dz² is +0.57, with z along the axis of Vzz. These counts move charge from anions to cations, so they compare only between sites with like neighbours, and to about 0.03 electron. A positive imbalance makes Vzz more positive, but uneven p orbitals, which aren't counted, often outweigh it.", "The remaining notes are on the crystal's structure and ground state.", "Without a U, the gap in r²SCAN of a compound with moments on an open d shell can be several times too narrow.", "The ground state leaves out spin–orbit coupling, which is strong on Ru, and can change or remove the moments, and with them the order and any gap."]}, "run_times": {"this_property": ["r²SCAN single point with electric field gradients (16 atoms, 264 k-points, spin-polarised): 14 s on 16 vCPUs (Intel Xeon).", "r²SCAN single point (16 atoms, 264 k-points, spin-polarised): 26 s on 16 vCPUs (Intel Xeon).", "Together these used 11 vCPU-minutes."]}}